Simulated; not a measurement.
{"formula": "Au6Zn12Ga", "space_group": "R-3", "property": "optical response and colour of a metal", "method": {"name": "r²SCAN", "program": "dft", "known_error": "In our tests on 21 metals, its reflectance near 633 nm missed the measured one by 4 percentage points in the median, but by 19 to 28 in copper, TiN and AuAl₂, and in an earlier test by 38 in VN."}, "notes": ["The spectrum is that of independent particles, without local fields or spin–orbit coupling. The free electrons' damping isn't calculated, but taken as 0.1 eV. The transitions between bands are smeared by 0.1 eV, and their lifetimes, which would smooth peaks and dips, are left out.", "A reflectance is a flat surface's at normal incidence, and the colour is that of its mirror reflection in daylight. They and ε are means over polarisations. The film is free-standing and has that mean ε, and the sunlight is AM1.5G. The sphere is far smaller than the wavelength, and a value for a range is a mean over photon energy.", "r²SCAN puts the filled d bands of Au too high, so any transitions from them begin too low, in a true metal by some tenths of an eV.", "The lowest plasmon is taken as the first energy at which ε₁ rises through zero with an ε₂ under 2, or under 5 if that zero is sharp. The strongest peak of energy loss can lie far higher. Over 8 eV ε₁ often grazes zero, so the plasmon can be many eV wide, and another zero could have counted. Its energy hasn't been tested against measurement."], "values": {"unscreened_plasma_energy_of_free_electrons_eV": 5.09, "least_unscreened_plasma_energy_over_polarisations_eV": 4.65, "polarisation_of_plasmon_and_onset": "along c", "lowest_plasmon_eV": 10.37, "interband_onset_eV": null, "reflectance_percent": {"450 nm": 73, "550 nm": 73, "633 nm": 71, "650 nm": 70}, "permittivity_at_633_nm": {"ε1": -14, "ε2": 34}, "interband_ε2": {"0.5 eV": 109, "0.75 eV": 61, "1 eV": 54, "1.25 eV": 49, "1.5 eV": 42, "2 eV": 33, "3 eV": 13, "5 eV": 3.3}, "plasmonic_quality_−ε1/ε2_at_633_nm": 0.42, "colour_CIELAB": {"L*": 88, "a*": -1, "b*": -1, "C*": 1}, "sunlight_absorbed_by_an_opaque_piece_percent": 27, "daylight_through_a_10_nm_film_percent": 12, "width_of_hyperbolic_range_eV": 0.0, "absorption_of_a_small_sphere_in_water_um2_per_um3": {"400 to 700 nm": 9.0, "700 to 1350 nm": 2.9}, "mean_interband_ε2_from_800_to_2500_nm": 58}, "structure": {"cell": {"a": 9.237, "c": 12.34}, "sites": [["Au", "18f", 0.024, 0.4262, 0.7223], ["Zn", "18f", 0.0603, 0.8361, 0.4165], ["Zn", "18f", 0.075, 0.1836, 0.7882], ["Ga", "3a", 0, 0, 0]], "relaxed_in": "r²SCAN", "starting_structure": "a calculated one from the Alexandria database"}, "ground_state": {"method": "r²SCAN", "program": "dft", "energy_above_hull_meV_per_atom": 47, "magnetic_order": "none"}, "notes_on_the_results": {"notes": ["The free electrons' plasma energy is 5.09 eV (4.7 across c and 5.9 along c). The plasmon is given for light polarised along c, where the crystal conducts best. With the transitions between bands, the lowest plasmon lies at 10.37 eV, where that polarisation's ε₁ rises through zero and ε₂, with the free electrons' part, is 1.9.", "For light polarised along c, the ε₂ of the transitions between bands is already over 1 at 0.3 eV, the lowest energy that is looked at, so no onset is given. A clear window, in which it stays under 1 just above the plasmon, is looked for only where the plasmon lies under 5 eV.", "At 633 nm, depending on the polarisation, it reflects 69% across c and 74% along c, a contrast of 6 points by the unrounded values.", "The absorption of a small sphere of it in water has no strong, clear peak between 0.5 and 5 eV, but rises to 162 μm² per μm³ by 5 eV. The sphere's plasmon needs ε₁ near −3.5 and a small ε₂."]}, "run_times": {"this_property": ["r²SCAN single point with independent-particle optics (19 atoms, 200 k-points, 230 bands, k·p interpolation between the k-points): 80 s on 16 vCPUs (Intel Xeon)."]}}